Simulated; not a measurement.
{"formula": "Zn(H2PO2)2", "space_group": "Pmma", "property": "lattice thermal conductivity", "of": {"temperature_K": 300}, "method": {"name": "the phonons' Boltzmann equation with three-phonon, four-phonon and isotope scattering, and wave-like tunnelling between branches, on forces from r²SCAN+rVV10", "program": "The DFT code, phono3py 4.13 and FourPhonon 1.3, with our own scripts for the force constants", "known_error": "In our tests near 300 K, some in PBEsol, crystals that were too anharmonic for this method or had imaginary modes came out at 0.3 to 4 times the measured value."}, "notes": ["The crystal is taken as perfectly ordered, and any mixing of its elements on one kind of site, as in a solid solution, would usually lower the conductivity, and greatly if their masses differ widely.", "An element's sites are numbered in the order in which the structure lists them.", "Wavevectors q are in the reciprocal axes of the conventional cell.", "The remaining notes are on the crystal's structure and ground state.", "The gap in r²SCAN+rVV10 is typically 20 to 30% too narrow, by our tests."], "caution": "Some of these results are doubtful; see the notes after them.", "structure": {"cell": {"a": 6.372, "b": 5.358, "c": 7.234}, "sites": [["Zn", "2a", 0, 0, 0], ["H", "4j", 0.0736, 0.5, 0.2624], ["H", "4k", 0.25, 0.2074, 0.5], ["P", "2e", 0.25, 0, 0.6196], ["P", "2f", 0.25, 0.5, 0.1456], ["O", "4i", 0.0461, 0, 0.7271], ["O", "4k", 0.25, 0.2612, 0.0318]], "relaxed_in": "r²SCAN+rVV10", "starting_structure": "a calculated one from the Materials Project"}, "values": {"conductivity_W_per_m_K": null}, "ground_state": {"method": "r²SCAN+rVV10", "program": "dft", "energy_above_hull_meV_per_atom": 47, "magnetic_order": "none"}, "notes_on_the_results": {"notes": ["The conductivity isn't settled, since the calculation gives its phonons a mean width of 29.0% of their frequencies, counting none as over 100%, which is too wide for the method, whose limit is 8%. That width may be the method's error, since the crystal has stiff bonds, with phonons up to 2458 cm⁻¹, and where such bonds swing, as in a molecular ion, this method can overstate four-phonon scattering. Without four-phonon scattering, whose calculated rates are unsure once they are so high, the mean width would be 4.1%. The fitted force constants give no imaginary phonon.", "Much of the heat would pass by tunnelling between modes, which this method overestimates in a crystal of weakly bound layers, chains or molecules. The solution itself came to 1.24 W/(m K), as a mean over directions. That and the figures below may be far off, and count as no values. In our tests, crystals that were too anharmonic mostly came out at 0.4 to 0.9 times their measured conductivities, but CuI at 4 times. The force constants were fitted to the forces in 64 randomly displaced supercells, with Born charges found by perturbation theory with r²SCAN.", "By direction, the solution came to 1.49 W/(m K) along a, 1.21 along b and 1.01 along c. The lowest isn't settled, since much of it is tunnelling between modes, which this method overestimates across weakly bound layers or chains.", "The heat capacity is 1.96 MJ/(m³ K). In displacements as large as classical thermal motion's, the cubic forces are 15% of the harmonic ones. The strongest bonds set that figure, which says little of a loosely held atom. Over all the modes, most of which carry little heat, the phonons' widths are on average 29.0% of their frequencies, and would be 4.1% without four-phonon scattering. Four-phonon collisions make 52% of the scattering of those that carry the heat.", "Half of the heat is carried by phonons below 47 cm⁻¹, and nine tenths below 235, in a spectrum that reaches 2458 and whose widest gap runs from 1199 to 2425. Half is carried by free paths of over 4.4 nm, in modes that hold 0.90% of the heat capacity. Half is carried by phonons that are faster than 2.4 km/s, and half by those that live longer than 1.6 ps. These medians follow whichever modes still carry the heat, so more scattering can raise them.", "By frequency, in steps of 50 cm⁻¹ from zero, the shares of the heat are 54, 25, 5, 4, 4 and 4%, with 4% above 300. By branch, counted from the lowest at each wavevector, the first 6 carry 18, 37, 19, 3, 1 and 2%, and the other 60 together 20%.", "These are the 8 modes with the largest shares of the heat on this mesh of 315 wavevectors, each with its number of equivalent wavevectors, its frequency, speed and lifetime, and their joint share: branch 2 at q = (1/7, 0, 0), ×2, 24 cm⁻¹, 3.1 km/s, 14 ps, 5.4%; branch 3 at q = (1/7, 0, 0), ×2, 38 cm⁻¹, 5.0 km/s, 5.0 ps, 4.8%; branch 2 at q = (0, 1/9, 0), ×2, 13 cm⁻¹, 1.9 km/s, 37 ps, 4.5%; branch 2 at q = (0, 0, 1/5), ×2, 30 cm⁻¹, 2.9 km/s, 9.9 ps, 4.3%; branch 2 at q = (1/7, 1/9, 0), ×4, 32 cm⁻¹, 3.0 km/s, 5.4 ps, 3.1%; branch 2 at q = (0, 1/9, 1/5), ×4, 33 cm⁻¹, 2.9 km/s, 3.6 ps, 2.2%; branch 2 at q = (1/7, 2/9, 0), ×4, 41 cm⁻¹, 3.2 km/s, 3.7 ps, 2.1%; branch 1 at q = (1/7, 1/9, 0), ×4, 26 cm⁻¹, 2.9 km/s, 3.5 ps, 2.0%. The modes nearest Γ also stand for the longer waves that the mesh misses, so their shares, and those of the lowest frequencies, depend on the mesh. The four-phonon rates are sampled at random, so the lifetime and share of a mode that is scattered mostly that way can be far off.", "It would be 97% higher without four-phonon scattering, the same with one isotope of each element, and the same by relaxation times. Tunnelling between modes gives 62% of it, or 0.77 W/(m K), which is left out of the shares of the heat above. Our own correction for the longest sound waves, which phono3py's mesh samples poorly, gives 6% of the conductivity. In grains of 100 nm, whose walls scatter every phonon, it is 1.19 W/(m K), or 96% as much. That includes 0.77 W/(m K) of tunnelling, which was calculated again with the walls' scattering added to the modes' widths. Of the heat in those grains, tunnelling aside, half is carried below 51 cm⁻¹ and nine tenths below 248, and the lowest three branches carry 71%. Tunnelling isn't calculated again for the mean values without four-phonon scattering and with one isotope of each element, but is held at 0.77 W/(m K).", "By the fitted force constants, the lowest optical mode at Γ is 67 cm⁻¹, with 89% of its kinetic energy on O (61% on O1 and 28% on O2); and the lowest mode of the waves that double the cell, at q = (0, 0, 1/2), is 20 cm⁻¹, moving the atoms mostly along b, with 43% of its kinetic energy on Zn, 36% on O (18% on O1 and 17% on O2) and 19% on P (17% on P2). Under 40 cm⁻¹ the fit can be off by tens of cm⁻¹, and can hide a weak instability. A mode can be low because its atoms are heavy, so these shares needn't show which atom is held most loosely.", "At 300 K its phonons are strongly damped. Heat then also shifts their frequencies, which is left out, and can change the value by a third or more. The widths and the four-phonon share may be too high, and the conductivity too low, since the crystal has stiff bonds, with phonons up to 2458 cm⁻¹, and where such bonds swing, as in a molecular ion, this method can overstate four-phonon scattering. Hydrogen's zero-point motion is large, and its effect on the force constants is left out. In our test, r²SCAN gave LiH 1.5 times its measured conductivity, and NaH 3 times a pressed pellet's.", "In its harmonic spectrum, by frozen waves, a mode at Γ or on the zone's boundary is too soft, beside the calculation's noise, to be sure of its frequency or that it's real."]}, "run_times": {"this_property": ["Drawing of randomly displaced supercells: 2 s on 4 vCPUs (AMD EPYC).", "r²SCAN+rVV10 single point, 68 runs: from 5 s (88 atoms, 4 k-points) to 14 s (88 atoms, 2×2×2 k-mesh) on 16 vCPUs, summing to 10 min.", "r²SCAN DFPT permittivity and Born charges with their ground state (22 atoms, 48 k-points, further k-points of its own for the field's response): 16 s on 16 vCPUs (AMD EPYC).", "phono3py and FourPhonon, phonon Boltzmann transport with three-phonon scattering and randomly sampled four-phonon processes, after a fit of force constants to given forces (22 atoms, 315 three-phonon q-points): 2.6 min on 16 vCPUs (AMD EPYC).", "Together these used 3.5 vCPU-hours."]}}